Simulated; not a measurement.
{"formula": "YbIrSi", "space_group": "Pnma", "property": "orbital make-up of the electronic states", "method": {"name": "r²SCAN, with Löwdin's projections of the states", "program": "our DFT code", "known_error": "In our tests on 61 crystals, our DFT code and VASP agreed within 0.05 eV on a centre and 1 point on a share nine times in ten, but another choice of orbitals often changes a share by 10 to 60% of itself, and typically moves a centre by 0.1 eV, or by 0.3 for an early metal's d and 0.7 for a metal's p."}, "notes": ["Our DFT code projects the states on free atoms' orbitals, made orthogonal by Löwdin's method, and our own script averages over energy, so counts and shares are approximate.", "A shell's centre is the mean energy of the middle 80% of its filled states, over all its element's atoms, and its marks are the means around their 10% and 90% points. Its count includes its share of the bonds, so a formally empty shell has one too.", "Energies are from the Fermi level, and states are counted down to −12 eV, or −17 for Yb 5d and Si 3p. A shell may have gaps between its marks, so its centre is a mean and needn't be a level. Weight in a distant band can pull a mark far out, and the centre too.", "Densities of states are of both spins, and are converged to about 5%, except beside narrow peaks and in dips. Those at the Fermi level are averaged over about 0.1 eV, so beside a steep edge they take in its tail.", "The rest of the states lies in shells that aren't named, such as most elements' outer s, or in no orbital, as between the atoms. Most metals' empty p shells aren't projected on, so their neighbours' counts and shares take in part of that weight.", "The d shell of Yb is wide enough to take in part of the neighbours' states, so its weight in the filled states and at the Fermi level can be too high.", "These states are calculated without spin–orbit coupling, which would split Ir 5d and Yb 4f.", "The remaining notes are on the crystal's structure and ground state.", "r²SCAN binds trivalent Yb too weakly, by about 0.6 eV for each Yb atom beyond its usual error, and divalent YbCl₂ by 0.4, in our tests against measurement. It also puts Yb's filled 4f levels too high, which narrows the gap of a compound of divalent Yb or closes it."], "caution": "The crystal's structure or ground state is in some doubt; see the notes after the results.", "values": {"filled_shells": {"Yb 5d": {"electrons_per_atom": 2.1, "centre_eV": -3.65, "lower_mark_eV": -8.9, "upper_mark_eV": -0.5}, "Yb 4f": {"electrons_per_atom": 13.5, "centre_eV": -0.77, "lower_mark_eV": -1.2, "upper_mark_eV": -0.3}, "Ir 5d": {"electrons_per_atom": 8.0, "centre_eV": -3.13, "lower_mark_eV": -5.2, "upper_mark_eV": -1.2}, "Si 3p": {"electrons_per_atom": 2.7, "centre_eV": -3.74, "lower_mark_eV": -5.8, "upper_mark_eV": -0.7}}, "states_at_the_fermi_level_per_eV_per_atom": 1.54, "mean_states_per_eV_per_atom_in_ranges_from_the_fermi_level": {"−1.5 to 0 eV": 3.46, "−0.3 to 0 eV": 1.26, "0 to 0.3 eV": 0.71, "0 to 1.5 eV": 0.48}, "shares_at_the_fermi_level_percent": {"Yb 4f": 78, "Ir 5d": 7, "Yb 5d": 7, "Si 3p": 6, "the rest": 2}, "states_at_the_fermi_level_per_eV_per_atom_of_its_element": {"Yb 5d": 0.32, "Yb 4f": 3.6, "Ir 5d": 0.33, "Si 3p": 0.27}}, "structure": {"cell": {"a": 6.93, "b": 4.216, "c": 7.165}, "sites": [["Yb", "4c", 0.0009, 0.25, 0.1798], ["Ir", "4c", 0.1539, 0.25, 0.5674], ["Si", "4c", 0.3036, 0.25, 0.888]], "relaxed_in": "r²SCAN", "starting_structure": "a measured one from the Crystallography Open Database"}, "ground_state": {"method": "r²SCAN", "program": "our DFT code", "energy_above_hull_meV_per_atom": 0, "magnetic_order": "antiferromagnetic", "kind_of_order_is_decided_in_this_method": false}, "notes_on_the_results": {"notes": ["Within 1.5 eV of the Fermi level the density of states, per eV and atom and averaged over about 0.1 eV, is highest (10.58) at −0.85 eV. It stays above half of that from −0.97 to −0.73 eV. Within 1.5 eV of the Fermi level it is lowest (0.32) at +0.60 eV.", "The remaining notes are on the crystal's structure and ground state.", "The magnetic order is undecided, since the lowest states are too close to rank with confidence. DFT often gives a metal weak moments that the real one lacks, so this one's may not be real.", "Spin–orbit coupling takes the ground state's density of states at the Fermi level from 1.54 to 2.13 per eV per atom. So large a change may come from a sharp peak, and is then unreliable.", "Spin–orbit coupling takes the ground state's largest spin moment from 0.38 to 0.26 μB."]}, "run_times": {"this_property": ["Our DFT code, r²SCAN single point with density of states (24 atoms, 5×5×5 k-mesh, 720-point k-mesh for the density of states, spin-polarised): 12 min on 16 vCPUs (AMD EPYC)."]}}